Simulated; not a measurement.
{"formula": "ScCoAl4", "space_group": "Cmcm", "property": "electric field gradients and quadrupole couplings", "method": {"name": "r²SCAN", "program": "dft", "known_error": "In our tests on 74 crystals, 83 quadrupole couplings of various elements lay typically 10% from the measured ones, and within 25% four times in five, though small ones can be far off."}, "notes": ["The gradients are for atoms at rest. Vzz is the tensor's principal value of largest size. A coupling is the size of eQVzz/h, for the isotope's tabulated quadrupole moment Q (Stone, IAEA, INDC(NDS)-0833, 2021). A site's number counts its element's sites in the structure's order.", "The remaining notes are on the crystal's structure and ground state.", "r²SCAN puts the magnetic metals Cr, Fe and Co too low in energy beside many of their compounds, so one that has been made can seem unstable, most of all where that element is among its competing phases."], "caution": "Some of these results are doubtful; see the notes after them.", "structure": {"cell": {"a": 3.957, "b": 15.045, "c": 6.424}, "sites": [["Sc", "4c", 0, 0.3763, 0.25], ["Co", "4c", 0, 0.726, 0.25], ["Al", "4a", 0, 0, 0], ["Al", "4c", 0, 0.5743, 0.25], ["Al", "8f", 0, 0.1878, 0.0508]], "relaxed_in": "r²SCAN", "starting_structure": "a calculated one from the Alexandria database"}, "values": {"sites": {"Sc": {"Vzz_1e21_V_per_m2": 2.57, "asymmetry": 0.17, "isotope": "45Sc", "quadrupole_coupling_size_MHz": 13.7, "highest_NQR_line_MHz": 2.92}, "Co": {"Vzz_1e21_V_per_m2": 2.92, "asymmetry": 0.0, "isotope": "59Co", "quadrupole_coupling_size_MHz": 29.6, "highest_NQR_line_MHz": 6.35}, "Al1": {"Vzz_1e21_V_per_m2": 1.72, "asymmetry": 0.95, "Vzz_axis": "at 52° to its shortest bond (to Al)", "isotope": "27Al", "quadrupole_coupling_size_MHz": 6.09, "highest_NQR_line_MHz": 1.62}, "Al2": {"Vzz_1e21_V_per_m2": -3.78, "asymmetry": 0.11, "Vzz_axis": "along b (towards a neighbouring Co)", "isotope": "27Al", "quadrupole_coupling_size_MHz": 13.4, "highest_NQR_line_MHz": 4.01}, "Al3": {"Vzz_1e21_V_per_m2": 2.26, "asymmetry": 0.53, "Vzz_axis": "along b", "isotope": "27Al", "quadrupole_coupling_size_MHz": 8.02, "highest_NQR_line_MHz": 2.29}}}, "ground_state": {"method": "r²SCAN", "program": "dft", "energy_above_hull_meV_per_atom": 89, "magnetic_order": "none"}, "notes_on_the_results": {"notes": ["By Löwdin's projections, Al1's p orbital along the axis of Vzz holds 0.68 electrons, and the two across it 0.79 each on average; Al2's p orbital along the axis of Vzz holds 0.88 electrons, and the two across it 0.69 each on average; Al3's p orbital along the axis of Vzz holds 0.72 electrons, and the two across it 0.81 each on average. These counts move charge from anions to cations, so they compare only between sites with like neighbours, and to about 0.03 electron. In our tests an imbalance of under 0.2 electron followed the gradient poorly.", "At Sc and Co, a coarser mesh of k-points may change the gradient by up to a quarter, or by 0.04 × 10²¹ V/m² where it is small.", "Where the asymmetry is near 1, Vzz's sign and axis say little."]}, "run_times": {"this_property": ["r²SCAN single point with electric field gradients, 2 runs (12 atoms): 6 s (480 k-points) and 11 s (1,080 k-points) on 16 vCPUs (AMD EPYC).", "r²SCAN single point (12 atoms, 480 k-points): 9 s on 16 vCPUs (Intel Xeon).", "Together these used 6.9 vCPU-minutes."]}}